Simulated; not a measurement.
{"series": "Guests making the same hops into vacancies of amorphous Ru₈₀P₂₀, in which only the guest changes", "guest": "Ge", "host": "amorphous Ru₈₀P₂₀", "what": "One Ge atom on a site of Ru, hopping into a vacancy of that site's element beside it. A real glass needn't diffuse by vacancies, which can close up, above all when it's warm.", "method": "Plane-wave PAW DFT in our DFT code, in neutral cells at the host's own lattice, with a Gaussian smearing of 0.1 eV and no vibrational terms. r²SCAN relaxed the atoms to about 0.025 eV/Å, and ran climbing-image elastic bands to 0.06, at the one k-point (¼, ¼, ¼) and without the program's default test that a top has only one unstable direction. Its energies are single points with a search for lower electronic states, on a shifted 2×2×2 mesh, with a smooth cutoff centred on 510 eV, and are extrapolated to no smearing. PBEsol and RPBE have the same structures, scaled to the host's volume in that functional, with no relaxation or search of their own, so a very low barrier can come out negative. They start from r²SCAN's state, or for a foreign guest from V to Ni afresh, with a moment on it.", "search": "The learned potential PET-MAD-S 1.6 tried 96 random vacancies, each with up to three of its nearest like atoms. 89 stayed open at both ends of a hop with a barrier, and each took its easiest such hop. r²SCAN ran 12 of them for the host's own atom, and these are among those that it confirmed. So they aren't a fair sample of all its sites, and probably favour that atom over a guest. A guest starts from that atom's band. The potential also relaxed three bowed paths for it, and r²SCAN ran the lowest that went another way, if that was about as low. Other neighbours' hops, and the vacancy's way back round the guest, weren't tried.", "definitions": "The substitution energy is that of exchanging a host atom for the guest, with both elements as reservoirs. It and the binding count from any lower state to which the host relaxed once its atom was put back (host_settled_by_eV). A vacancy's formation energy is against its own element too. The binding is positive where the guest makes the vacancy cheaper to form. The barrier is the path's top over its start. The activation over the host's own atom is the guest's barrier, less that atom's on the same hop and less the binding. An element's reference is its crystal, relaxed in each functional: diamond-type Ge; hexagonal close-packed Ru. A rate is (kT/h) exp(−barrier/kT), with that prefactor assumed, for a guest that is already at the start. It ignores the hop back, and so is no rate of diffusion. Neighbours lie within 0.45 Å of the sum of the two covalent radii. Charges and volumes are Bader's, and are null where the program warned of unstable basins at or beside the guest, and for Be, whose charges proved erratic. Moments are Hirshfeld's, and in a host that is otherwise no magnet a small one on the cell alone may be an artefact. atoms_near lists those within 3.6 Å of the guest, by their x, y and z from it in Å. band is at the one k-point, and gives each image's distance of the guest from its start in Å, and its energy in eV. Of the other bands, an unfinished one was usually stopped as too high, so its top is no saddle, and one to no well ends under 0.05 eV below its top. band's_warnings are the program's own codes. estimated_change_at_a_relaxed_volume_eV comes from the pressures and the bulk modulus, and isn't included in any value.", "lab_check": "This missed its check. In 16 cases in Pd–Cu–Si and Fe–Ni–B glasses, changes between guests in the main method's mean activation over the host's own atom were set against those in measured activation energies of diffusion (as tabulated by Faupel et al., Rev. Mod. Phys., 2003). They were off by a mean of 0.92 eV, or 105% of their measured size, and 20 of the 45 over 0.3 eV had the right sign. No barrier, binding, substitution energy or vacancy's energy was checked by itself.", "known_errors": "Sites differ, and one guest's barriers in one host scatter by a median 60% of their mean. A missed path leaves a barrier too high. Twice as many bowed paths from another seed moved 48 barriers by a mean of 0.000 eV (0.0% of their mean size). Going from the one k-point to the mesh moved 1309 barriers of voids and vacancies by a mean of 0.05 eV (5% of their mean size), and a 3×3×3 mesh then moved 16 voids' barriers by a mean of 0.02 eV (1% of their mean size). VASP's r²SCAN, on the same structures, differed from 23 barriers by a mean of 0.005 eV (0.5% of their mean size). The test of a top's order left 13 voids' barriers unchanged, 12 of them in metallic glasses. Three more, in trial cells of nitrides, gave no comparison, as the repeat found a lower start. No larger cell was tried.", "the_host": {"cells": "3 periodic cells with no surface, chosen from four or five for a low energy and no strong Bragg peak, though so small a cell can be partly ordered or demixed. Learned potentials quenched them from the melt (NEP89, under 1 GPa, at about 2 and 40 K/ps). The learned PET-MAD-S 1.6 annealed each briefly and kept whichever of 500 or more local disturbances, swaps of unlike atoms among them, lowered it, and r²SCAN relaxed it to about zero stress. Such a glass can still settle further, and a deposited film can be more porous, less pure or crystalline.", "atoms_in_a_cell": {"P": 20, "Ru": 80}, "in_r²SCAN_without_spin": {"density_g_cm3": 10.66, "one_cell's_rough_bulk_modulus_GPa": 290, "states_at_the_Fermi_level_per_eV_and_atom": 0.82, "mean_Bader_charges_e": {"P": -0.18, "Ru": 0.04}}}, "over_the_hops": {"on_Ru_sites": {"substitution_energy_eV": {"count": 4, "mean": {"r²SCAN": -0.42, "PBEsol": -0.55, "RPBE": -0.38}, "r²SCAN's_range": [-0.92, 0.0], "r²SCAN's_standard_error": 0.19, "methods'_agreement_beyond_0.05_eV": {"on_each_member's_sign": {"agree": 3, "disagree": 0, "too_close_to_tell": 1}, "on_each_pair's_order": {"agree": 5, "disagree": 0, "too_close_to_tell": 1}}}, "binding_to_the_vacancy_eV": {"count": 4, "mean": {"r²SCAN": 0.31, "PBEsol": 0.32, "RPBE": 0.3}, "r²SCAN's_range": [0.17, 0.54], "r²SCAN's_standard_error": 0.08, "methods'_agreement_beyond_0.05_eV": {"on_each_member's_sign": {"agree": 4, "disagree": 0}, "on_each_pair's_order": {"agree": 4, "disagree": 0, "too_close_to_tell": 2}}}, "barrier_eV": {"count": 3, "mean": {"r²SCAN": 0.49, "PBEsol": 0.4, "RPBE": 0.42}, "r²SCAN's_range": [0.24, 0.91], "r²SCAN's_standard_error": 0.21, "methods'_agreement_beyond_0.05_eV": {"on_each_member's_sign": {"agree": 3, "disagree": 0}, "on_each_pair's_order": {"agree": 3, "disagree": 0}}}, "activation_over_the_host's_own_atom_eV": {"count": 3, "mean": {"r²SCAN": -0.49, "PBEsol": -0.55, "RPBE": -0.52}, "r²SCAN's_range": [-0.93, 0.07], "r²SCAN's_standard_error": 0.29, "methods'_agreement_beyond_0.05_eV": {"on_each_member's_sign": {"agree": 2, "disagree": 0, "too_close_to_tell": 1}, "on_each_pair's_order": {"agree": 3, "disagree": 0}}}}}, "hops": [{"hop": 1, "cell": 1, "between_sites_of": "Ru", "no_barrier": "From both sites the guest relaxed to within 1 Å of one place, so it makes no hop between them.", "substitution_energy_eV": {"r²SCAN": -0.41, "PBEsol": -0.48, "RPBE": -0.35}, "binding_to_the_vacancy_eV": {"r²SCAN": 0.54, "PBEsol": 0.49, "RPBE": 0.51}, "barrier_of_the_host's_own_atom_eV": {"PBEsol": 1.78, "RPBE": 1.57}, "vacancy's_formation_energy_with_no_guest_eV": {"r²SCAN": 1.56, "PBEsol": 1.79, "RPBE": 1.5}, "in_r²SCAN": {"with_no_vacancy": {"distance_from_the_site_Å": 0.4, "neighbours": {"P": {"count": 1, "shortest_Å": 2.65, "mean_Å": 2.65}, "Ru": {"count": 9, "shortest_Å": 2.53, "mean_Å": 2.65}}, "charge_e": 0.31, "volume_Å³": 12.9, "moment_μB": 0.0}, "at_the_start": {"neighbours": {"P": {"count": 1, "shortest_Å": 2.66, "mean_Å": 2.66}, "Ru": {"count": 8, "shortest_Å": 2.49, "mean_Å": 2.63}}, "charge_e": 0.27, "volume_Å³": 13.6, "moment_μB": 0.0, "atoms_near": "Ru -1.41 1.84 0.92; Ru 1.95 -1.55 0.23; Ru -2.46 -0.74 0.09; Ru 1.47 0.59 2.03; Ru -0.55 2.02 -1.54; Ru -0.48 -2.40 0.88; P 0.95 -1.57 -1.92; Ru -1.08 -0.48 -2.41; Ru -1.17 -0.09 2.73; Ru 3.13 0.99 -0.16; Ru 1.70 1.92 -2.29; P 0.16 2.33 2.65"}}}, {"hop": 2, "cell": 1, "between_sites_of": "Ru", "barrier_eV": {"r²SCAN": 0.91, "PBEsol": 0.76, "RPBE": 0.77}, "end_over_start_eV": {"r²SCAN": 0.74, "PBEsol": 0.64, "RPBE": 0.63}, "substitution_energy_eV": {"r²SCAN": -0.92, "PBEsol": -1.04, "RPBE": -0.84}, "binding_to_the_vacancy_eV": {"r²SCAN": 0.27, "PBEsol": 0.29, "RPBE": 0.28}, "activation_over_the_host's_own_atom_eV": {"r²SCAN": 0.07, "PBEsol": -0.03, "RPBE": -0.01}, "barrier_of_the_host's_own_atom_eV": {"r²SCAN": 0.57, "PBEsol": 0.5, "RPBE": 0.5}, "vacancy's_formation_energy_with_no_guest_eV": {"r²SCAN": 1.53, "PBEsol": 1.74, "RPBE": 1.46}, "log10_of_the_hop's_rate_per_s": {"100 °C": {"r²SCAN": 0.6, "PBEsol": 2.7, "RPBE": 2.5, "spread": 2.1}, "400 °C": {"r²SCAN": 6.3, "PBEsol": 7.5, "RPBE": 7.4, "spread": 1.2}}, "in_r²SCAN": {"with_no_vacancy": {"distance_from_the_site_Å": 0.1, "neighbours": {"Ru": {"count": 10, "shortest_Å": 2.49, "mean_Å": 2.66}}, "charge_e": 0.23, "volume_Å³": 13.0, "moment_μB": 0.0}, "at_the_start": {"neighbours": {"Ru": {"count": 9, "shortest_Å": 2.55, "mean_Å": 2.72}}, "charge_e": 0.24, "volume_Å³": 15.3, "moment_μB": 0.0, "cell's_moment_μB": 0.8, "atoms_near": "Ru -2.02 1.53 -0.26; Ru 1.42 0.43 2.09; Ru -0.02 1.42 -2.16; Ru 0.51 -2.03 1.54; Ru -1.26 -0.30 2.39; Ru -0.74 -2.56 -0.84; Ru -1.90 -0.40 -2.04; Ru -0.53 2.27 1.69; Ru 1.57 2.51 -0.27; P 1.45 -0.25 -2.82; Ru -3.23 -0.65 0.42"}, "at_the_top": {"neighbours": {"Ru": {"count": 7, "shortest_Å": 2.53, "mean_Å": 2.76}}, "charge_e": 0.29, "volume_Å³": 15.8, "moment_μB": 0.0, "cell's_moment_μB": 0.4, "atoms_near": "Ru 0.10 0.80 2.40; Ru -0.86 -1.70 1.87; Ru 0.23 2.67 0.02; Ru 0.21 -1.87 -1.90; P -0.07 0.17 -2.73; Ru 2.08 -0.81 1.66; Ru -1.43 1.82 -1.87; Ru -2.11 -2.12 -0.43; P -0.05 -3.25 0.13; Ru 1.41 1.94 -2.29; Ru 2.20 -2.50 -0.37; Ru 3.32 0.17 -0.47; Ru 2.52 1.85 1.49"}, "moving_most_across_the_top": "the guest", "at_the_end": {"neighbours": {"Ru": {"count": 8, "shortest_Å": 2.57, "mean_Å": 2.75}}, "charge_e": 0.3, "volume_Å³": 15.2, "moment_μB": 0.0}, "jump_Å": 2.18, "neighbours_left_behind": 7, "other_atoms_that_moved_over_1_Å": [], "band": [[0.0, 0.0], [0.2, 0.06], [0.6, 0.46], [1.0, 0.79], [1.4, 0.89], [1.8, 0.83], [2.2, 0.73]], "moved_with_spin": false, "rise_in_the_cell's_pressure_from_start_to_top_GPa": -0.47, "estimated_change_at_a_relaxed_volume_eV": {"barrier": -0.01}}}, {"hop": 3, "cell": 2, "between_sites_of": "Ru", "barrier_eV": {"r²SCAN": 0.33, "PBEsol": 0.26, "RPBE": 0.27}, "end_over_start_eV": {"r²SCAN": -0.26, "PBEsol": -0.17, "RPBE": -0.23}, "substitution_energy_eV": {"r²SCAN": 0.0, "PBEsol": -0.17, "RPBE": -0.02}, "binding_to_the_vacancy_eV": {"r²SCAN": 0.27, "PBEsol": 0.24, "RPBE": 0.25}, "activation_over_the_host's_own_atom_eV": {"r²SCAN": -0.61, "PBEsol": -0.63, "RPBE": -0.6}, "barrier_of_the_host's_own_atom_eV": {"r²SCAN": 0.67, "PBEsol": 0.65, "RPBE": 0.62}, "vacancy's_formation_energy_with_no_guest_eV": {"r²SCAN": 1.16, "PBEsol": 1.36, "RPBE": 1.12}, "log10_of_the_hop's_rate_per_s": {"100 °C": {"r²SCAN": 8.4, "PBEsol": 9.4, "RPBE": 9.2, "spread": 1.0}, "400 °C": {"r²SCAN": 10.7, "PBEsol": 11.2, "RPBE": 11.1, "spread": 0.5}}, "in_r²SCAN": {"with_no_vacancy": {"distance_from_the_site_Å": 0.3, "neighbours": {"P": {"count": 1, "shortest_Å": 2.6, "mean_Å": 2.6}, "Ru": {"count": 8, "shortest_Å": 2.49, "mean_Å": 2.66}}, "charge_e": 0.3, "volume_Å³": 13.3, "moment_μB": 0.0}, "at_the_start": {"neighbours": {"P": {"count": 1, "shortest_Å": 2.72, "mean_Å": 2.72}, "Ru": {"count": 6, "shortest_Å": 2.52, "mean_Å": 2.58}}, "charge_e": 0.28, "volume_Å³": 14.5, "moment_μB": 0.0, "atoms_near": "Ru -1.76 -1.29 1.25; Ru 2.42 0.38 0.56; Ru -0.22 -2.32 -0.98; Ru 1.08 -1.80 1.54; Ru -1.08 -0.20 -2.38; Ru -2.26 1.35 -0.57; P 0.80 2.56 0.45; P -2.67 -1.00 -0.83; Ru -0.47 2.31 -2.13; Ru 0.82 1.69 2.62; P 0.81 -1.57 -3.00; Ru -1.26 3.02 1.33; Ru 2.05 2.52 -1.37; Ru -0.84 -0.34 3.44"}, "at_the_top": {"neighbours": {"Ru": {"count": 8, "shortest_Å": 2.34, "mean_Å": 2.72}}, "charge_e": 0.39, "volume_Å³": 14.3, "moment_μB": 0.0, "atoms_near": "Ru 1.73 0.46 1.51; Ru -1.94 -0.16 -1.51; Ru -1.36 -2.17 0.06; Ru 0.50 0.78 -2.41; P -0.10 2.46 1.28; P -0.08 -1.63 -2.25; Ru 0.30 -1.77 2.33; Ru 1.27 2.62 -0.45; Ru -1.32 2.35 -1.23; Ru 2.74 0.60 -1.01; P 0.99 -3.12 0.45; Ru -3.16 1.42 0.27; P -3.43 -0.93 0.21"}, "moving_most_across_the_top": "Ru, 2.6 Å from the guest", "at_the_end": {"neighbours": {"P": {"count": 1, "shortest_Å": 2.72, "mean_Å": 2.72}, "Ru": {"count": 7, "shortest_Å": 2.38, "mean_Å": 2.63}}, "charge_e": 0.36, "volume_Å³": 13.6, "moment_μB": 0.0}, "jump_Å": 1.72, "neighbours_left_behind": 3, "other_atoms_that_moved_over_1_Å": [], "band": [[0.0, 0.0], [0.5, 0.22], [1.2, 0.25], [1.2], [1.2, 0.28], [1.5, 0.21], [1.7, 0.03], [1.7, -0.03]], "moved_with_spin": false, "rise_in_the_cell's_pressure_from_start_to_top_GPa": -0.06, "estimated_change_at_a_relaxed_volume_eV": {"barrier": 0.0}}}, {"hop": 4, "cell": 3, "between_sites_of": "Ru", "barrier_eV": {"r²SCAN": 0.24, "PBEsol": 0.18, "RPBE": 0.21}, "end_over_start_eV": {"r²SCAN": -0.62, "PBEsol": -0.7, "RPBE": -0.61}, "substitution_energy_eV": {"r²SCAN": -0.33, "PBEsol": -0.5, "RPBE": -0.32}, "binding_to_the_vacancy_eV": {"r²SCAN": 0.17, "PBEsol": 0.23, "RPBE": 0.18}, "activation_over_the_host's_own_atom_eV": {"r²SCAN": -0.93, "PBEsol": -0.97, "RPBE": -0.94}, "barrier_of_the_host's_own_atom_eV": {"r²SCAN": 1.0, "PBEsol": 0.92, "RPBE": 0.97}, "vacancy's_formation_energy_with_no_guest_eV": {"r²SCAN": 1.51, "PBEsol": 1.84, "RPBE": 1.46}, "log10_of_the_hop's_rate_per_s": {"100 °C": {"r²SCAN": 9.7, "PBEsol": 10.4, "RPBE": 10.1, "spread": 0.7}, "400 °C": {"r²SCAN": 11.4, "PBEsol": 11.8, "RPBE": 11.6, "spread": 0.4}}, "in_r²SCAN": {"with_no_vacancy": {"distance_from_the_site_Å": 0.1, "neighbours": {"P": {"count": 1, "shortest_Å": 2.57, "mean_Å": 2.57}, "Ru": {"count": 9, "shortest_Å": 2.43, "mean_Å": 2.65}}, "charge_e": 0.31, "volume_Å³": 12.3, "moment_μB": 0.0}, "at_the_start": {"neighbours": {"P": {"count": 1, "shortest_Å": 2.55, "mean_Å": 2.55}, "Ru": {"count": 8, "shortest_Å": 2.42, "mean_Å": 2.66}}, "charge_e": 0.32, "volume_Å³": 13.4, "moment_μB": 0.0, "atoms_near": "Ru -1.40 1.91 -0.47; Ru -1.12 -0.68 -2.11; Ru 0.89 -2.18 -0.84; Ru -0.97 -0.50 2.30; P 1.30 -1.13 1.88; Ru 1.41 2.16 -0.20; Ru 2.31 0.12 -1.46; Ru 1.31 1.27 2.39; Ru 0.19 1.65 -2.53; Ru -3.15 0.35 0.92; Ru -1.48 2.06 2.19; P -3.07 0.50 -1.33; Ru -0.07 -2.99 1.80; Ru 3.12 -1.56 0.35"}, "at_the_top": {"neighbours": {"P": {"count": 1, "shortest_Å": 2.72, "mean_Å": 2.72}, "Ru": {"count": 6, "shortest_Å": 2.36, "mean_Å": 2.57}}, "charge_e": 0.4, "volume_Å³": 14.2, "moment_μB": 0.0, "atoms_near": "Ru -0.29 0.02 2.34; Ru -0.44 -0.17 -2.34; Ru -0.64 2.31 -0.60; Ru 1.64 -1.59 -1.05; P 2.02 -0.47 1.76; Ru -2.47 0.88 0.79; Ru 0.73 -2.38 1.61; P -2.43 1.05 -1.47; Ru 3.04 0.63 -1.38; Ru -0.81 2.60 2.05; Ru 2.23 2.62 -0.31; Ru 1.00 2.09 -2.61; Ru 1.93 1.83 2.32; P 0.22 -2.47 -2.61"}, "moving_most_across_the_top": "the guest", "at_the_end": {"neighbours": {"Ru": {"count": 9, "shortest_Å": 2.5, "mean_Å": 2.65}}, "charge_e": 0.28, "volume_Å³": 13.3, "moment_μB": 0.0}, "jump_Å": 2.5, "neighbours_left_behind": 6, "other_atoms_that_moved_over_1_Å": [], "band": [[0.0, 0.0], [0.0, 0.05], [0.0, -0.01], [0.1, -0.02], [0.6, 0.14], [0.9, 0.18], [1.5, 0.05], [2.0, -0.41], [2.4, -0.72], [2.5, -0.75], [2.5, -0.67]], "band's_warnings": ["neb_end_point"], "moved_with_spin": false, "rise_in_the_cell's_pressure_from_start_to_top_GPa": -0.01, "estimated_change_at_a_relaxed_volume_eV": {"barrier": 0.0}}}], "run_times": ["r²SCAN relaxations and elastic bands in our DFT code, for a hop into a vacancy, 4 runs (99 atoms): 25 to 40 s each on one H200.", "searches for lower electronic states, and single points in r²SCAN, PBEsol and RPBE, in our DFT code, 6 runs (99 to 100 atoms): 35 to 132 s each on one H200.", "a search for paths on the learned potential PET-MAD-S 1.6, 4 runs (99 atoms): 289 to 666 s each on 4 vCPUs (AMD EPYC, Intel Xeon).", "r²SCAN relaxations and elastic bands in our DFT code, for a hop into a vacancy, 4 runs (99 atoms): 17 to 36 s each on one H100.", "searches for lower electronic states, and single points in r²SCAN, PBEsol and RPBE, in our DFT code, 9 runs (99 to 100 atoms): 34 to 116 s each on one H100.", "r²SCAN relaxations in our DFT code, of a guest on the host's site, 4 runs (100 atoms): 165 to 386 s each on 8 vCPUs (AMD EPYC, Intel Xeon).", "r²SCAN relaxation of an element's crystal in our DFT code, 2 runs (2 atoms): 7 to 12 s each on 8 vCPUs (AMD EPYC).", "PBEsol relaxation of an element's crystal in our DFT code, 2 runs (2 atoms): 6 to 9 s each on 8 vCPUs (AMD EPYC).", "RPBE relaxation of an element's crystal in our DFT code, 2 runs (2 atoms): 7 to 8 s each on 8 vCPUs (AMD EPYC)."]}